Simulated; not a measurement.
{"formula": "Mg6Rh5Bi", "space_group": "Immm", "property": "optical response and colour of a metal", "method": {"name": "r²SCAN", "program": "dft", "known_error": "In our tests on 21 metals, its reflectance near 633 nm missed the measured one by 4 percentage points in the median, but by 19 to 28 in copper, TiN and AuAl₂, and in an earlier test by 38 in VN."}, "notes": ["The spectrum is that of independent particles, without local fields or spin–orbit coupling. The free electrons' damping isn't calculated, but taken as 0.1 eV. The transitions between bands are smeared by 0.1 eV, and their lifetimes, which would smooth peaks and dips, are left out.", "A reflectance is a flat surface's at normal incidence, and the colour is that of its mirror reflection in daylight. They and ε are means over polarisations. The film is free-standing and has that mean ε, and the sunlight is AM1.5G. The sphere is far smaller than the wavelength, and a value for a range is a mean over photon energy.", "The lowest plasmon is taken as the first energy at which ε₁ rises through zero with an ε₂ under 2, or under 5 if that zero is sharp. The strongest peak of energy loss can lie far higher. Over 8 eV ε₁ often grazes zero, so the plasmon can be many eV wide, and another zero could have counted. Its energy hasn't been tested against measurement."], "structure": {"cell": {"a": 4.409, "b": 6.711, "c": 12.987}, "sites": [["Mg", "4g", 0, 0.2095, 0], ["Mg", "8l", 0, 0.2744, 0.3232], ["Rh", "2b", 0, 0.5, 0.5], ["Rh", "4i", 0, 0, 0.173], ["Rh", "4j", 0.5, 0, 0.347], ["Bi", "2c", 0.5, 0.5, 0]], "relaxed_in": "r²SCAN", "starting_structure": "a calculated one from the Alexandria database"}, "values": {"unscreened_plasma_energy_of_free_electrons_eV": 4.28, "least_unscreened_plasma_energy_over_polarisations_eV": 3.69, "polarisation_of_plasmon_and_onset": "along b", "lowest_plasmon_eV": 14.92, "interband_onset_eV": null, "reflectance_percent": {"450 nm": 53, "550 nm": 63, "633 nm": 67, "650 nm": 67}, "permittivity_at_633_nm": {"ε1": -11, "ε2": 17}, "interband_ε2": {"0.5 eV": 69, "0.75 eV": 52, "1 eV": 45, "1.25 eV": 36, "1.5 eV": 26, "2 eV": 16, "3 eV": 7.9, "5 eV": 5.7}, "plasmonic_quality_−ε1/ε2_at_633_nm": 0.63, "colour_CIELAB": {"L*": 83, "a*": 0, "b*": 9, "C*": 9}, "sunlight_absorbed_by_an_opaque_piece_percent": 35, "daylight_through_a_10_nm_film_percent": 30, "width_of_hyperbolic_range_eV": 0.0, "absorption_of_a_small_sphere_in_water_um2_per_um3": {"400 to 700 nm": 24, "700 to 1350 nm": 4.1}, "mean_interband_ε2_from_800_to_2500_nm": 44}, "ground_state": {"method": "r²SCAN", "program": "dft", "energy_above_hull_meV_per_atom": 42, "magnetic_order": "none"}, "notes_on_the_results": {"notes": ["The free electrons' plasma energy is 4.28 eV (3.7 along a, 5.3 along b and 3.7 along c). The plasmon is given for light polarised along b, where the crystal conducts best. That polarisation's ε₁ first rises through zero at 6.61 eV, but with an ε₂ of 3.3 that is too damped to count as a plasmon. With such a loss a zero counts only if its width is under a fifth of its energy, and this one's width is 2.38 eV. The lowest zero that is sharp, or has little loss, is the plasmon at 14.92 eV.", "For light polarised along b, the ε₂ of the transitions between bands is already over 1 at 0.3 eV, the lowest energy that is looked at, so no onset is given. A clear window, in which it stays under 1 just above the plasmon, is looked for only where the plasmon lies under 5 eV.", "At 633 nm, depending on the polarisation, it reflects 65% along a, 71% along b and 64% along c, a contrast of 7 points.", "The absorption of a small sphere of it in water has no strong, clear peak between 0.5 and 5 eV, but rises to 81 μm² per μm³ by 5 eV. The sphere's plasmon needs ε₁ near −3.5 and a small ε₂.", "From 3.53 eV to 4.33 eV, ε₁ is negative for one polarisation and positive for another, and that is the widest of several such stretches. But to count as hyperbolic it has to be larger in size than ε₂ in both, and no such range is 0.05 eV wide. Within that stretch it comes nearest at 3.68 eV, where ε is 0.94 + 7.9i along a, −1.1 + 7.3i along b and −0.27 + 6.9i along c."]}, "run_times": {"this_property": ["r²SCAN single point with independent-particle optics (12 atoms, 320 k-points, 160-point k-mesh for the optics, 164 bands, k·p interpolation between the k-points): 2.0 min on 4 vCPUs (AMD EPYC)."]}}